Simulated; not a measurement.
{"material": "amorphous TiO₂", "defect": "Ca in place of Ti", "method": "These results are calculated by density functional theory, in the hybrid HSE06 unless a key names another functional. The film is modelled by 6 periodic cells, with no surface, which were chosen from 8 for a low energy and a wide gap. First the learned potential PET-MAD-S 1.6 quenched them from the melt at about 50 K/ps, with springs to keep hot anions from pairing. r²SCAN then aged each by keeping whichever of over 100 local disturbances lowered it, and r²SCAN+rVV10 relaxed it to zero stress. Plain r²SCAN then relaxed its atoms once more. Each site is a random Ti atom of a cell. The film only relaxes about the defect, and isn't melted or annealed with it, so an impurity that was there during growth may be bonded otherwise. Our plane-wave PAW DFT code relaxed each charge at fixed volume and spin, first in r²SCAN (500 eV) from distorted starts and from the neighbouring charges' structures, and then in HSE06 (450 eV) from the best of those, at Γ. Spin–orbit coupling and zero-point motion are left out. Charged cells have Kumagai and Oba's correction, and vertical levels that of Gake et al., both in our own code, with the film's dielectric constants from perturbation theory in r²SCAN, at Γ in one to three of its cells.", "known_error": "In our tests, mostly on vacancies, H and main-group guests in oxides and nitrides, a site's thermodynamic level in HSE06 moved by 0.05 eV in VASP at the same structures (root mean square), by 0.2 in a cell four times as large, and by 0.2 with 60% more starts, which moved a mean of six sites by 0.1. Most hardly moved, and a few by 1 eV or more. Those starts moved HSE06's vertical levels by 0.4 eV, and formation energies in both HSE06 and r²SCAN by 0.2, apart from two sites in Si₃N₄. Where we compared them, HSE06's gaps of such cells lay from about 1.5 eV under measured ones (SiO₂ and AlN) to about 1 over (Nb₂O₅), so whether a level near an edge is in a real film's gap isn't settled.", "check_against_measurements": "In HSE06, eleven vertical levels in amorphous oxides were 0.9 eV from measured absorption, photoemission and detrapping energies (root mean square), which misses our bar of 0.6, though an absorption also has the attraction that these leave out. The error in a change was 1.2 eV, against 2.1 for predicting none. HSE06's thermodynamic levels in two silicate glasses failed against redox potentials in melts: under 80% of pairs were in order, and changes were worse than predicting none. A melt compensates each charge and these cells don't, and the errors follow the defect's charge, by about 1 eV for each unit.", "definitions": "A level is the Fermi level at which two relaxed charges are equal in energy, whatever barrier lies between them. A vertical level keeps the atoms of its first charge, and has no attraction between electron and hole. Each method's edges are its own highest filled and lowest empty levels of the same cell with nothing added. They can be tail states, and they and the film's own traps can lie on the miscoordinated atoms that a fast quench leaves. U is the level at which a charge gains an electron less that at which it loses one. It is given only at sites where every carrier is on or beside the defect, and the spin on the Ca changes in both steps with no bond between anions made or broken, so its mean needn't be the difference of the mean levels. A carrier counts as spread if under about half of it lies in a sphere of 15 atoms' volume. So small a cell can't hold a shallow, hydrogen-like state. A state with no unpaired electron is spin-restricted. Each method has its own state of each charge, which is the lowest that it found, except that one with a spread carrier has to be 0.7 eV lower to count, and one with a carrier trapped elsewhere 0.5 eV. Charges that weren't tried can be lower, as the film itself can trap further carriers. A bond is any contact within 0.45 Å of the covalent radii's sum that no third atom bridges at over 80°. Formation energies have the Fermi level at the method's own valence edge, and exchange atoms with fcc Ca and ω-Ti. They leave out what the glass itself gained, where undoing the defect shows a gain. If the Ca held all the change, its formal valence would be the charge plus 4. An atom's spin or share is that in its Voronoi cell.", "charges_tried": ["0", "−1", "−2"], "site": "4 of 6", "place_angstrom": [1.48, 10.5, 10.35], "bonds_of_the_Ti_that_was_there_in_r2scan": "O at 1.87, O at 1.88, O at 1.94, O at 1.99, O at 2.01, O at 2.01 Å", "the_host_cells_atoms_by_number_of_bonds_in_r2scan": {"O": {"2": 16, "3": 46, "4": 10}, "Ti": {"4": 2, "5": 7, "6": 22, "7": 5}}, "structure_before_relaxing_made_from_the_r2scan_host": {"lattice_angstrom": [[10.589, 0.21, 0.247], [0.209, 10.843, 0.093], [0.248, 0.098, 10.787]], "positions_angstrom": {"O1": [4.36, 4.48, 0.69], "O2": [4.4, 3.55, 3.91], "O3": [6.6, 5.68, 9.8], "O4": [8.26, 1.69, 6.59], "O5": [0.23, 1.23, 9.55], "O6": [7.53, 3.65, 0.26], "O7": [5.27, 7.75, 9.95], "O8": [6.3, 8.4, 4.4], "O9": [2.71, 1.0, 9.96], "O10": [9.65, 1.86, 1.42], "O11": [5.15, 6.38, 3.42], "O12": [9.17, 4.1, 5.79], "O13": [9.73, 1.47, 4.36], "O14": [2.16, 7.64, 7.29], "O15": [6.7, 1.44, 4.33], "O16": [5.92, 8.26, 1.43], "O17": [1.65, 4.91, 0.65], "O18": [1.21, 3.0, 5.16], "O19": [9.97, 8.36, 7.82], "O20": [5.02, 11.01, 8.32], "O21": [1.53, 2.36, 2.55], "O22": [9.52, 4.67, 0.93], "O23": [6.15, 6.33, 6.13], "O24": [5.36, 10.74, 5.59], "O25": [3.48, 8.51, 4.7], "O26": [8.58, 3.46, 3.26], "O27": [1.55, 10.95, 1.4], "O28": [8.72, 2.81, 9.04], "O29": [8.7, 8.13, 2.75], "O30": [2.65, 4.91, 3.05], "O31": [4.94, 8.17, 7.07], "O32": [1.84, 6.01, 9.26], "O33": [10.25, 10.26, 3.14], "O34": [4.23, 5.68, 8.46], "O35": [10.91, 2.48, 7.53], "O36": [5.1, 2.55, 6.89], "O37": [10.17, 9.68, 0.49], "O38": [9.34, 7.13, 9.93], "O39": [0.26, 6.91, 0.8], "O40": [6.67, 3.71, 5.25], "O41": [6.74, 1.2, 0.63], "O42": [2.88, 9.31, 10.65], "O43": [2.73, 1.71, 7.47], "O44": [11.11, 8.79, 5.41], "O45": [5.82, 2.89, 9.52], "O46": [7.45, 5.16, 7.65], "O47": [3.3, 1.69, 4.91], "O48": [8.9, 10.67, 8.82], "O49": [8.42, 9.99, 5.31], "O50": [7.3, 6.3, 1.31], "O51": [4.2, 1.84, 1.37], "O52": [4.95, 10.31, 0.23], "O53": [2.67, 10.22, 6.71], "O54": [0.58, 3.67, 9.79], "O55": [10.02, 5.3, 8.28], "O56": [1.89, 4.13, 7.5], "O57": [6.98, 10.3, 2.7], "O58": [10.8, 6.26, 3.55], "O59": [3.26, 3.32, 9.47], "O60": [7.68, 5.84, 3.73], "O61": [0.97, 5.72, 5.89], "O62": [1.43, 8.18, 2.59], "O63": [10.82, 11.07, 6.74], "O64": [1.62, 10.93, 4.31], "O65": [6.15, 3.85, 2.23], "O66": [8.93, 6.74, 6.02], "O67": [0.88, 9.55, 8.85], "O68": [3.35, 6.85, 1.35], "O69": [7.35, 7.69, 8.48], "O70": [3.64, 5.91, 5.79], "O71": [7.95, 9.17, 10.67], "O72": [3.68, 9.83, 2.31], "Ti73": [6.67, 10.25, 0.93], "Ti74": [4.72, 7.19, 5.14], "Ti75": [4.5, 4.93, 2.55], "Ti76": [3.33, 4.97, 10.17], "Ti77": [9.33, 1.34, 7.91], "Ti78": [10.54, 7.0, 5.12], "Ti79": [0.19, 1.1, 2.45], "Ti80": [3.29, 0.39, 0.86], "Ti81": [7.06, 7.41, 10.6], "Ti82": [7.59, 5.26, 5.56], "Ti83": [10.26, 8.7, 2.05], "Ti84": [9.67, 3.01, 10.75], "Ti85": [5.87, 6.61, 8.03], "Ti86": [2.47, 3.14, 3.86], "Ti87": [4.48, 9.92, 6.96], "Ti88": [1.69, 1.22, 5.97], "Ti89": [2.62, 5.83, 7.33], "Ti90": [1.63, 6.22, 1.99], "Ti91": [8.24, 2.57, 4.84], "Ti92": [4.11, 8.37, 0.59], "Ti93": [1.15, 9.03, 7.07], "Ti94": [7.24, 4.03, 9.18], "Ti95": [2.43, 9.41, 3.56], "Ti96": [5.74, 2.72, 0.76], "Ti97": [8.95, 6.79, 8.0], "Ti98": [6.82, 10.24, 4.49], "Ti99": [10.8, 4.31, 6.84], "Ti100": [9.6, 9.2, 9.55], "Ti101": [10.9, 5.87, 10.48], "Ti102": [1.59, 2.42, 8.87], "Ti103": [5.2, 2.29, 5.07], "Ti104": [4.44, 1.93, 8.4], "Ti105": [7.01, 7.44, 2.92], "Ti106": [10.11, 10.49, 5.02], "Ti107": [7.96, 4.62, 2.05], "Ca108": [1.48, 10.5, 10.35]}}, "gap_in_hse06_ev": 4.23, "gap_in_r2scan_ev": 2.96, "levels": [{"charges": "0/−1", "above_valence_edge_in_hse06_ev": 2.17, "below_conduction_edge_in_hse06_ev": 2.07, "above_valence_edge_in_r2scan_ev": 1.23, "notes_on_hse06": ["Here the spin changes on the atoms beside the Ca, and hardly on the Ca itself."]}, {"charges": "−1/−2", "above_valence_edge_in_hse06_ev": 1.24, "below_conduction_edge_in_hse06_ev": 3.0, "above_valence_edge_in_r2scan_ev": 0.66, "notes_on_hse06": ["Here the spin changes on the atoms beside the Ca, and hardly on the Ca itself."]}, {"charges": "0/−2", "above_valence_edge_in_hse06_ev": 1.7, "below_conduction_edge_in_hse06_ev": 2.53, "above_valence_edge_in_r2scan_ev": 0.94}], "vertical_levels": [{"from_charge": "−1", "to_charge": "−2", "above_valence_edge_in_hse06_ev": 3.03, "below_conduction_edge_in_hse06_ev": 1.21}], "states_in_hse06": [{"charge": "0", "unpaired_electrons": 0, "carriers": "on or beside the defect", "lowest_of_the_charges_tried_at_fermi_levels": "below 1.70 eV", "formation_energy_in_r2scan_ev": 4.28, "bonds_of_the_added_Ca": "O at 2.20, O at 2.21, O at 2.30, O at 2.31, O at 2.32, O at 2.33, O at 2.44 Å", "new_bonds_between_anions": ["O9–O42 at 1.44 Å"], "other_minima": [{"uncorrected_energy_over_this_in_hse06_ev": 0.14, "unpaired_electrons": 0}], "unpaired_electrons_tried_in_either_method": [0, 2], "starts": {"HSE06": 3, "r²SCAN": 24}, "largest_force_ev_per_angstrom": 0.022, "relaxed_positions_of_atoms_that_moved_over_0.15_angstrom": {"O1": [4.28, 4.79, 0.68], "O2": [4.35, 3.42, 3.79], "O3": [6.77, 5.57, 9.81], "O5": [0.38, 1.57, 9.34], "O6": [7.76, 3.59, 0.29], "O7": [5.44, 7.7, 9.82], "O9": [3.19, 0.35, 10.24], "O10": [10.09, 1.76, 1.32], "O12": [8.91, 4.08, 5.71], "O13": [9.82, 1.55, 4.5], "O16": [6.04, 7.93, 1.39], "O17": [1.68, 5.08, 0.76], "O18": [0.97, 4.02, 4.91], "O19": [9.88, 8.52, 7.83], "O21": [1.48, 2.61, 2.76], "O22": [9.71, 4.58, 1.14], "O23": [5.94, 6.32, 6.07], "O25": [3.33, 8.47, 4.66], "O26": [8.53, 3.27, 3.19], "O27": [1.98, 11.07, 1.97], "O29": [8.89, 7.92, 3.4], "O30": [2.8, 5.12, 2.99], "O33": [10.26, 10.39, 3.24], "O35": [10.97, 2.54, 7.18], "O37": [9.68, 9.53, 0.77], "O38": [9.47, 7.05, 9.88], "O39": [0.2, 6.97, 1.05], "O40": [6.52, 3.58, 5.13], "O41": [7.1, 1.13, 0.67], "O42": [3.28, 9.8, 10.69], "O43": [2.73, 1.64, 7.74], "O44": [10.88, 8.84, 5.44], "O46": [6.72, 4.74, 7.5], "O47": [2.97, 2.06, 5.18], "O48": [9.06, 10.78, 9.02], "O50": [7.74, 6.36, 1.36], "O51": [4.46, 1.91, 1.31], "O52": [5.32, 10.22, 0.53], "O53": [2.69, 10.23, 6.86], "O54": [0.45, 3.95, 9.67], "O55": [9.21, 4.99, 8.16], "O56": [1.68, 4.32, 7.42], "O57": [7.26, 10.0, 2.67], "O58": [11.14, 6.53, 3.8], "O60": [7.56, 5.68, 3.72], "O61": [0.18, 6.1, 6.37], "O62": [1.47, 8.46, 2.5], "O63": [10.82, 11.0, 6.89], "O64": [1.65, 10.94, 4.53], "O65": [6.2, 3.89, 2.04], "O66": [8.5, 6.73, 5.97], "O67": [0.86, 9.35, 9.08], "O68": [3.26, 7.27, 1.16], "O69": [7.42, 7.38, 8.29], "O70": [3.41, 5.95, 5.8], "O71": [7.82, 9.01, 10.39], "O72": [4.1, 10.05, 2.76], "Ti73": [7.07, 10.2, 0.9], "Ti74": [4.53, 7.18, 5.1], "Ti75": [4.63, 4.84, 2.53], "Ti78": [10.14, 7.23, 5.03], "Ti79": [0.32, 1.22, 2.64], "Ti80": [3.59, 0.36, 1.25], "Ti81": [7.29, 7.21, 10.57], "Ti82": [7.36, 5.23, 5.57], "Ti83": [10.16, 8.73, 2.3], "Ti84": [9.82, 3.03, 10.74], "Ti86": [2.37, 3.51, 3.96], "Ti88": [1.76, 1.04, 6.14], "Ti89": [2.55, 5.98, 7.45], "Ti90": [1.78, 6.49, 2.05], "Ti92": [4.48, 8.39, 0.45], "Ti93": [1.04, 9.07, 7.31], "Ti94": [7.44, 4.07, 8.98], "Ti95": [2.5, 9.63, 3.51], "Ti96": [6.05, 2.59, 0.63], "Ti97": [9.13, 6.77, 7.85], "Ti99": [10.58, 4.42, 6.62], "Ti101": [10.95, 5.95, 10.75], "Ti102": [1.53, 2.81, 8.58], "Ca108": [1.17, 10.76, 10.76]}}, {"charge": "−1", "unpaired_electrons": 1, "carriers": "on or beside the defect", "formation_energy_in_r2scan_ev": 5.51, "correction_included_in_hse06_ev": 0.02, "bonds_of_the_added_Ca": "O at 2.19, O at 2.23, O at 2.29, O at 2.29, O at 2.38, O at 2.45, O at 2.56 Å", "atoms_with_most_spin": [{"atom": "O9", "spin": 0.82, "from_the_added_atom_angstrom": 2.4, "bonds": "Ti at 2.04, Ti at 2.10, Ca at 2.45 Å"}, {"atom": "O42", "spin": 0.1, "from_the_added_atom_angstrom": 2.3, "bonds": "Ti at 1.81, Ti at 2.00, Ca at 2.29 Å"}], "other_minima": [{"uncorrected_energy_over_this_in_hse06_ev": 0.49, "unpaired_electrons": 1, "carriers": "some trapped elsewhere in the film"}], "unpaired_electrons_tried_in_either_method": [1], "starts": {"HSE06": 3, "r²SCAN": 18}, "largest_force_ev_per_angstrom": 0.026, "relaxed_positions_of_atoms_that_moved_over_0.15_angstrom": {"O5": [0.33, 1.59, 9.27], "O6": [7.7, 3.66, 0.26], "O7": [5.49, 7.79, 9.71], "O9": [3.31, 1.14, 10.18], "O10": [10.09, 1.72, 1.25], "O12": [8.93, 4.1, 5.65], "O16": [5.95, 7.77, 1.36], "O18": [1.01, 3.99, 4.88], "O19": [9.9, 8.53, 7.79], "O21": [1.48, 2.55, 2.72], "O22": [9.71, 4.52, 1.12], "O23": [5.97, 6.33, 6.08], "O25": [3.33, 8.48, 4.67], "O26": [8.55, 3.28, 3.17], "O27": [2.0, 11.02, 1.91], "O29": [8.92, 7.95, 3.29], "O30": [2.79, 5.07, 2.97], "O34": [4.16, 5.79, 8.56], "O35": [10.95, 2.56, 7.13], "O37": [9.92, 9.53, 0.69], "O38": [9.53, 7.03, 9.83], "O39": [0.21, 6.89, 1.01], "O40": [6.54, 3.57, 5.15], "O41": [7.07, 1.24, 0.62], "O42": [3.37, 9.64, 10.9], "O43": [2.67, 1.67, 7.68], "O44": [10.9, 8.82, 5.39], "O46": [6.77, 4.76, 7.51], "O47": [2.99, 1.99, 5.14], "O48": [9.07, 10.78, 9.0], "O50": [7.8, 6.38, 1.32], "O51": [4.55, 1.75, 1.46], "O52": [5.39, 10.15, 0.5], "O54": [0.33, 3.95, 9.6], "O55": [9.31, 5.02, 8.05], "O56": [1.66, 4.36, 7.38], "O57": [7.26, 10.02, 2.6], "O58": [11.1, 6.47, 3.73], "O59": [3.1, 3.43, 9.46], "O60": [7.55, 5.71, 3.69], "O61": [0.19, 6.13, 6.26], "O62": [1.63, 8.33, 2.41], "O64": [1.65, 10.92, 4.5], "O66": [8.5, 6.76, 5.91], "O67": [0.91, 9.38, 8.98], "O68": [3.27, 6.82, 0.8], "O69": [7.47, 7.39, 8.29], "O70": [3.44, 5.96, 5.82], "O71": [7.94, 9.01, 10.49], "O72": [4.12, 10.06, 2.8], "Ti73": [7.11, 10.32, 0.84], "Ti74": [4.54, 7.2, 5.11], "Ti75": [4.64, 4.79, 2.6], "Ti76": [3.32, 5.14, 10.37], "Ti78": [10.11, 7.23, 4.95], "Ti79": [0.34, 1.16, 2.55], "Ti80": [3.63, 0.19, 1.15], "Ti81": [7.29, 7.23, 10.57], "Ti82": [7.35, 5.2, 5.56], "Ti83": [10.27, 8.7, 2.22], "Ti86": [2.38, 3.44, 3.94], "Ti88": [1.74, 1.04, 6.11], "Ti89": [2.62, 5.97, 7.49], "Ti90": [1.75, 6.36, 2.01], "Ti92": [4.39, 8.27, 0.35], "Ti93": [1.06, 9.04, 7.22], "Ti94": [7.3, 4.01, 9.04], "Ti95": [2.52, 9.6, 3.48], "Ti96": [5.9, 2.68, 0.72], "Ti97": [9.16, 6.77, 7.78], "Ti99": [10.57, 4.45, 6.58], "Ti101": [10.91, 5.92, 10.66], "Ti102": [1.52, 2.88, 8.56], "Ca108": [1.41, 10.79, 10.59]}}, {"charge": "−2", "unpaired_electrons": 0, "lowest_of_the_charges_tried_at_fermi_levels": "above 1.70 eV", "formation_energy_in_r2scan_ev": 6.17, "correction_included_in_hse06_ev": 0.04, "bonds_of_the_added_Ca": "O at 2.19, O at 2.22, O at 2.27, O at 2.33, O at 2.37, O at 2.44, O at 2.57 Å", "unpaired_electrons_tried_in_either_method": [0, 2], "starts": {"HSE06": 2, "r²SCAN": 12}, "largest_force_ev_per_angstrom": 0.026, "relaxed_positions_of_atoms_that_moved_over_0.15_angstrom": {"O5": [0.29, 1.64, 9.22], "O6": [7.63, 3.55, 0.3], "O7": [5.43, 7.7, 9.95], "O9": [3.33, 1.18, 10.2], "O10": [10.12, 1.78, 1.22], "O12": [8.97, 4.13, 5.61], "O16": [6.13, 8.16, 1.43], "O18": [1.05, 4.0, 4.86], "O19": [9.86, 8.58, 7.74], "O21": [1.52, 2.54, 2.69], "O22": [9.6, 4.59, 1.04], "O23": [5.97, 6.27, 6.07], "O24": [5.25, 10.79, 5.5], "O26": [8.55, 3.27, 3.15], "O27": [2.01, 11.0, 1.88], "O29": [8.86, 7.99, 3.18], "O30": [2.77, 5.06, 3.01], "O32": [1.83, 6.12, 9.37], "O34": [4.19, 5.81, 8.54], "O35": [10.97, 2.61, 7.1], "O36": [5.01, 2.4, 6.95], "O37": [9.96, 9.55, 0.63], "O38": [9.65, 7.08, 9.76], "O39": [0.19, 6.9, 1.01], "O40": [6.57, 3.59, 5.16], "O41": [7.02, 1.1, 0.65], "O42": [3.2, 9.45, 10.75], "O43": [2.64, 1.65, 7.72], "O44": [10.95, 8.85, 5.37], "O45": [5.78, 2.75, 9.65], "O46": [6.81, 4.73, 7.53], "O47": [3.01, 1.99, 5.16], "O48": [9.05, 10.83, 8.94], "O50": [7.51, 6.29, 1.31], "O51": [4.57, 1.63, 1.67], "O52": [5.27, 10.24, 0.27], "O54": [0.34, 3.99, 9.59], "O55": [9.39, 5.07, 8.0], "O56": [1.67, 4.42, 7.35], "O57": [7.2, 10.17, 2.7], "O58": [10.99, 6.41, 3.73], "O59": [3.05, 3.56, 9.41], "O60": [7.58, 5.7, 3.69], "O61": [0.22, 6.19, 6.23], "O62": [1.54, 8.28, 2.49], "O66": [8.49, 6.81, 5.92], "O68": [3.25, 6.81, 1.03], "O69": [7.45, 7.38, 8.37], "O70": [3.44, 6.03, 5.81], "O71": [7.95, 9.02, 10.47], "O72": [4.0, 9.59, 2.33], "Ti73": [6.91, 10.15, 0.89], "Ti75": [4.63, 4.8, 2.6], "Ti76": [3.29, 5.11, 10.36], "Ti78": [10.1, 7.25, 4.97], "Ti79": [0.36, 1.18, 2.53], "Ti80": [3.56, 0.3, 0.97], "Ti82": [7.38, 5.21, 5.51], "Ti85": [5.89, 6.47, 7.99], "Ti86": [2.41, 3.42, 3.94], "Ti88": [1.73, 1.03, 6.08], "Ti89": [2.64, 6.01, 7.48], "Ti93": [1.03, 9.05, 7.16], "Ti94": [7.15, 3.93, 9.1], "Ti95": [2.52, 9.54, 3.39], "Ti96": [5.92, 2.52, 0.8], "Ti97": [9.16, 6.8, 7.78], "Ti99": [10.58, 4.49, 6.54], "Ti101": [10.91, 5.97, 10.64], "Ti102": [1.51, 2.94, 8.51], "Ti103": [5.14, 2.23, 5.23], "Ti104": [4.3, 1.73, 8.65], "Ca108": [1.41, 10.84, 10.51]}}]}